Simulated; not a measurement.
{"formula": "Ti4CuAlC2", "space_group": "P-6m2", "property": "electric field gradients and quadrupole couplings", "method": {"name": "r²SCAN", "program": "dft", "known_error": "In our tests on 74 crystals, none a known magnet or with a U, 83 quadrupole couplings lay typically 10% from the measured ones, but small ones can be far off, and in four salts with nearly degenerate d orbitals Fe's Mössbauer splittings were mostly 1.6 to 3 times too large."}, "notes": ["The gradients are for atoms at rest. Vzz is the tensor's principal value of largest size. A coupling is the size of eQVzz/h, for the isotope's tabulated quadrupole moment Q (Stone, IAEA, INDC(NDS)-0833, 2021). A site's number counts its element's sites in the structure's order.", "The gradients are those of the magnetic state, whose order, uneven filling of the orbitals or slight distortion can give a site a gradient or an asymmetry that the structure's symmetry forbids. Where it makes a site's atoms differ, the largest is given. An NQR line leaves out the hyperfine field of that order, which would split it."], "caution": "Some of these results are doubtful; see the notes after them.", "values": {"sites": {"Ti1": {"Vzz_1e21_V_per_m2": 2.31, "asymmetry": 0.0, "isotope": "49Ti", "quadrupole_coupling_size_MHz": 13.8, "highest_NQR_line_MHz": 2.96}, "Ti2": {"Vzz_1e21_V_per_m2": 2.03, "asymmetry": 0.0, "isotope": "49Ti", "quadrupole_coupling_size_MHz": 12.1, "highest_NQR_line_MHz": 2.6}, "Cu": {"Vzz_1e21_V_per_m2": -4.75, "asymmetry": 0.0, "Vzz_axis": "along c", "isotope": "63Cu", "quadrupole_coupling_size_MHz": 25.3, "highest_NQR_line_MHz": 12.6}, "Al": {"Vzz_1e21_V_per_m2": -4.34, "asymmetry": 0.0, "isotope": "27Al", "quadrupole_coupling_size_MHz": 15.4, "highest_NQR_line_MHz": 4.62}, "C": {"Vzz_1e21_V_per_m2": 0.25, "asymmetry": 0.0}}}, "structure": {"cell": {"a": 3.032, "c": 13.452}, "sites": [["Ti", "2g", 0, 0, 0.3302], ["Ti", "2h", "1/3", "2/3", 0.1565], ["Cu", "1a", 0, 0, 0], ["Al", "1d", "1/3", "2/3", 0.5], ["C", "2i", "2/3", "1/3", 0.2442]], "relaxed_in": "r²SCAN", "starting_structure": "a calculated one from the Open Quantum Materials Database"}, "ground_state": {"method": "r²SCAN", "program": "dft", "energy_above_hull_meV_per_atom": 95, "magnetic_order": "ferromagnetic", "kind_of_order_is_decided_in_this_method": false}, "notes_on_the_results": {"notes": ["By Löwdin's projections, Cu's d orbitals hold 9.70 electrons, and dxy + dx²−y² − (dxz + dyz)/2 − dz² is +0.04, with z along the axis of Vzz. These counts move charge from anions to cations, so they compare only between sites with like neighbours, and to about 0.03 electron. A positive imbalance makes Vzz more positive, but uneven p orbitals, which aren't counted, often outweigh it.", "At Ti1, Ti2, Al and C, a coarser mesh of k-points may change the gradient by up to a quarter, or by 0.04 × 10²¹ V/m² where it is small.", "The remaining notes are on the crystal's structure and ground state.", "The magnetic order is undecided, since a rougher run with opposed spins, which are slight within the atomic spheres, ended near or below parallel spins and wasn't followed up. DFT often gives a metal weak moments that the real one lacks, so this one's may not be real."]}, "run_times": {"this_property": ["r²SCAN single point with electric field gradients, 2 runs (8 atoms, spin-polarised): 38 s (2,205 k-points) and 66 s (4,374 k-points) on 16 vCPUs (Intel Xeon).", "r²SCAN single point (8 atoms, 1,024 k-points, spin-polarised): 1.7 min on 4 vCPUs (Intel Xeon).", "Together these used 35 vCPU-minutes."]}}